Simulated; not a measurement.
{"material": "amorphous SiO₂/largely crystalline HfO₂ with an oxide layer of 75% Dy and 25% B", "family": "dipole layers between amorphous silica and largely crystalline hafnia", "design": {"dopant": "Dy", "codopant": "B", "share": 25}, "added_cations_1e14_per_cm2": {"B": 1.81, "Dy": 5.44}, "method": "Learned potentials made this structure. NEP89 quenched the two films, and PET-MAD relaxed them, and then, with every mass set to 25 u, melted the middle of the stack at 5000 K, held it at 3200 K for 4.5 ps, cooled it to 1400 K in 9 ps and then to 100 K, and relaxed it. r²SCAN in our DFT code at 500 eV (PAW, Γ point, dipole correction) then relaxed it for up to 12 steps, towards 0.12 eV/Å. Atoms tagged 0 stayed where the potentials put them, and those tagged 2 moved as one body. The undoped stacks' and crystalline oxides' values were calculated beforehand in our DFT code, with the same PAW files. A threshold shift is the vacuum step of a blank, which is the same stack with a layer of HfO₂, less this stack's. The learned potential is poor for open 4f shells, so it melted Y in place of Dy, and only the DFT relaxation tells the two apart. There Dy is trivalent, with its 4f electrons held in the core, so their levels are left out of the gap.", "check_against_measurements": "This method missed its check: for six elements, differences between mean shifts were 0.32 V off, where 0.25 was allowed and predicting no change gives 0.44. That supports a large change's direction, and not its size. The other quantities are unchecked. No measured shift was compared for B. Measured with Dy alone, in other stacks: about −0.25 V from a 1 nm cap, of which an unknown share reached the interface (Van Elshocht et al., Journal of Vacuum Science and Technology B 27, 209, 2009).", "limits": "There is no silicon channel, gate metal or fixed charge, and the layer was put at the interface by hand. The potentials have no explicit long-range electrostatics. PET-MAD's energies favour large dipoles more than r²SCAN's do, so it probably exaggerates differences between layers. The slab's free faces can set its gap. The melt's height is fixed by an assumed volume for each oxide, which the added thickness mostly repeats.", "note": "This is one small glass. Its step scatters from glass to glass by 0.6 to 1.2 V, depending on the layer, so only the mean of many is a prediction. A state's shares are as our DFT code divides it among the atoms, and another division would give other shares.", "caution": "Some of these results are doubtful; see the notes after them.", "zero_of_the_shifts": "The blank only adds HfO₂ to HfO₂, which should shift nothing, yet its vacuum step lies 0.26 ± 0.05 V from that of the stack with no layer, for an unknown cause. So the zero of these shifts is unsure by about that much, and those from the blank were mostly more negative than the measured ones. This layer's mean shift is negative from the blank and positive from the stack with no layer, so the calculation doesn't show which way it moves a threshold.", "threshold_shift_of_all_cells_V": {"mean": -0.259, "standard_error": 0.069, "cells": 128, "mean_from_the_stack_with_no_layer": 0.006}, "r2SCAN": {"vacuum_step_hafnia_less_silica_eV": -1.475, "slab_gap_eV": 4.181, "highest_filled_state_shares": {"O": 0.94, "Si": 0.04, "Hf": 0.0, "Dy": 0.02, "B": 0.0}, "lowest_empty_state_shares": {"O": 0.39, "Si": 0.0, "Hf": 0.6, "Dy": 0.0, "B": 0.0}, "threshold_shift_V": 0.18, "largest_force_left_eV_per_angstrom": 0.082, "dopants": {"B": {"effective_coordination_number": 2.5, "oxygen_bond_angstrom": 1.316, "share_of_its_oxygens_on_Si": 0.2, "share_of_its_oxygens_on_Hf": 0.2}, "Dy": {"effective_coordination_number": 5.07, "oxygen_bond_angstrom": 2.251, "share_of_its_oxygens_on_Si": 0.48, "share_of_its_oxygens_on_Hf": 0.44}}, "Si_O_Si_bridges": 42, "oxygens_on_one_Si": 12, "O_O_bonds": 0}, "structure_from_the_learned_potentials": {"cell_angstrom": [10.5, 10.5, 29.0], "elements": "O O Si O O O O Si O O O Si O O O Si O Si Si O O O O O O O Si O Si Si O O O Si O O Si O Si O Si O O O O Si O O Si O Si O O O O Si O O Si O O Si Si O O Si Si O Si Si O O O O Hf O O O O O O O O O Hf Hf O Hf Hf O O Hf O Hf O O O Hf O Hf Hf O O O O O O Hf Hf O O O Hf Hf O O Hf O Hf O O Hf O O O Hf O O O O Hf Hf O Hf O O O Hf O O O O Hf Hf Dy O B Dy Dy O O O O Dy Dy O O O O O O B Dy O", "tags": "10001001100001100100101100100110101011111001100111110011100001001111001122121112221222121112211211212121222122111212121122221221111222112111212111111111111111111111", "positions_angstrom": [[6.474, 9.463, 9.727], [10.329, 9.98, 5.437], [3.38, 1.358, 6.14], [6.757, 5.049, 8.334], [0.248, 6.992, 14.411], [6.169, 8.656, 5.637], [4.841, 9.188, 7.819], [4.301, 8.026, 13.305], [5.856, 4.573, 14.484], [3.032, 5.545, 5.212], [8.821, 7.913, 5.513], [7.364, 7.682, 6.18], [7.902, 3.769, 6.365], [7.471, 7.306, 10.454], [4.628, 0.785, 9.864], [0.332, 0.782, 6.255], [10.494, 8.426, 7.545], [4.741, 1.988, 8.73], [10.331, 9.633, 8.634], [9.469, 2.91, 8.361], [8.16, 1.539, 12.098], [4.723, 3.605, 8.961], [5.597, 5.54, 10.697], [6.053, 1.184, 8.04], [10.488, 4.592, 6.657], [1.016, 7.548, 5.246], [10.447, 3.264, 9.613], [3.54, 8.05, 5.874], [9.413, 3.357, 6.8], [6.286, 6.805, 11.457], [8.923, 9.571, 13.198], [0.295, 0.471, 7.859], [0.914, 2.04, 9.95], [10.304, 8.426, 5.915], [1.237, 9.914, 18.072], [1.853, 0.997, 5.82], [7.218, 5.114, 13.846], [5.117, 7.843, 11.874], [9.283, 0.613, 12.919], [7.041, 6.416, 12.879], [1.171, 0.668, 10.814], [9.912, 2.078, 5.933], [6.963, 6.157, 5.877], [6.938, 3.353, 10.519], [0.823, 4.57, 9.135], [3.625, 4.202, 5.978], [1.872, 6.428, 7.377], [0.86, 9.822, 9.908], [7.616, 8.424, 9.285], [4.232, 6.685, 14.116], [6.032, 4.392, 9.638], [0.109, 0.695, 12.034], [3.558, 1.579, 7.747], [3.666, 2.724, 5.288], [9.582, 1.368, 14.344], [5.491, 10.316, 8.831], [7.088, 10.076, 15.268], [4.324, 0.111, 5.673], [2.386, 6.914, 5.894], [5.187, 4.408, 6.346], [7.48, 7.823, 7.78], [7.904, 5.861, 16.763], [4.714, 9.126, 6.218], [2.556, 3.998, 7.202], [7.963, 3.982, 12.983], [8.136, 3.085, 11.614], [5.073, 3.222, 15.135], [2.589, 0.791, 11.485], [6.7, 4.818, 6.723], [1.29, 4.928, 7.613], [9.515, 3.582, 10.912], [8.921, 9.356, 9.344], [6.396, 5.71, 23.724], [1.146, 8.464, 21.963], [2.863, 3.356, 18.532], [1.138, 5.737, 21.772], [3.757, 3.857, 15.858], [4.672, 9.866, 18.122], [0.905, 4.55, 14.485], [4.65, 8.466, 21.951], [4.648, 0.491, 21.766], [6.396, 0.46, 23.719], [8.066, 10.028, 18.031], [2.894, 5.712, 23.718], [9.899, 9.584, 22.261], [8.144, 1.747, 23.356], [8.023, 2.353, 18.176], [8.145, 6.996, 23.353], [1.176, 0.712, 19.61], [1.197, 4.643, 18.18], [2.938, 8.04, 16.348], [4.646, 1.749, 23.35], [4.645, 3.215, 21.961], [4.605, 0.714, 19.652], [6.443, 4.604, 19.986], [9.896, 8.149, 23.788], [6.265, 2.696, 16.197], [8.092, 0.804, 19.655], [6.394, 8.152, 23.775], [4.678, 6.03, 19.69], [4.646, 7.001, 23.345], [9.736, 2.863, 16.38], [6.394, 2.901, 23.785], [6.313, 1.876, 19.843], [1.142, 3.212, 21.96], [9.893, 5.707, 23.724], [8.152, 8.461, 21.963], [10.0, 8.729, 18.188], [9.891, 4.331, 22.253], [9.892, 2.899, 23.781], [4.409, 4.709, 18.229], [9.718, 7.2, 19.694], [8.218, 5.929, 19.728], [2.892, 4.332, 22.253], [9.906, 9.858, 20.0], [2.899, 8.151, 23.774], [2.887, 8.528, 18.327], [9.899, 0.459, 23.732], [10.044, 3.32, 18.282], [2.853, 4.597, 20.178], [2.893, 2.9, 23.78], [2.899, 9.584, 22.25], [8.151, 0.485, 21.775], [4.647, 5.736, 21.768], [4.676, 7.356, 18.14], [1.144, 1.748, 23.352], [2.9, 0.46, 23.717], [2.897, 9.842, 20.089], [6.611, 7.18, 19.633], [10.058, 9.132, 16.13], [6.144, 3.313, 18.266], [6.396, 4.332, 22.255], [8.142, 3.208, 21.961], [1.143, 6.998, 23.352], [9.955, 1.853, 19.708], [9.867, 4.597, 20.121], [8.143, 5.735, 21.772], [1.09, 6.04, 19.637], [6.438, 5.338, 17.082], [2.829, 1.889, 19.956], [1.141, 0.489, 21.772], [1.312, 2.144, 17.832], [6.402, 9.584, 22.25], [6.342, 8.672, 18.243], [3.658, 0.514, 13.22], [5.198, 9.274, 14.058], [6.036, 9.217, 15.168], [8.092, 1.4, 16.065], [1.567, 8.976, 15.046], [2.884, 7.092, 19.842], [1.072, 7.428, 18.132], [2.907, 8.82, 13.197], [8.791, 5.025, 17.848], [0.991, 2.383, 15.289], [4.429, 6.191, 16.163], [6.413, 9.841, 20.059], [8.228, 7.404, 17.253], [4.508, 2.157, 18.143], [8.142, 5.784, 15.107], [6.003, 8.163, 16.042], [4.805, 2.138, 14.015], [0.58, 5.759, 14.436], [8.609, 8.304, 14.843], [2.09, 0.592, 14.761]]}, "structure_after_r2SCAN": {"cell_angstrom": [10.5, 10.5, 29.0], "elements": "O O Si O O O O Si O O O Si O O O Si O Si Si O O O O O O O Si O Si Si O O O Si O O Si O Si O Si O O O O Si O O Si O Si O O O O Si O O Si O O Si Si O O Si Si O Si Si O O O O Hf O O O O O O O O O Hf Hf O Hf Hf O O Hf O Hf O O O Hf O Hf Hf O O O O O O Hf Hf O O O Hf Hf O O Hf O Hf O O Hf O O O Hf O O O O Hf Hf O Hf O O O Hf O O O O Hf Hf Dy O B Dy Dy O O O O Dy Dy O O O O O O B Dy O", "tags": "10001001100001100100101100100110101011111001100111110011100001001111001122121112221222121112211211212121222122111212121122221221111222112111212111111111111111111111", "positions_angstrom": [[6.488, 9.482, 9.718], [10.329, 9.98, 5.437], [3.38, 1.358, 6.14], [6.757, 5.049, 8.334], [0.096, 6.824, 14.046], [6.169, 8.656, 5.637], [4.841, 9.188, 7.819], [4.076, 7.886, 13.036], [5.747, 4.521, 14.268], [3.032, 5.545, 5.212], [8.821, 7.913, 5.513], [7.364, 7.682, 6.18], [7.902, 3.769, 6.365], [7.448, 7.287, 10.402], [4.628, 0.786, 9.861], [0.332, 0.782, 6.255], [10.494, 8.426, 7.545], [4.74, 1.986, 8.73], [10.331, 9.633, 8.634], [9.469, 2.91, 8.361], [8.12, 1.443, 11.904], [4.723, 3.605, 8.961], [5.603, 5.464, 10.689], [6.048, 1.187, 8.033], [10.488, 4.592, 6.657], [1.016, 7.548, 5.246], [10.459, 3.258, 9.596], [3.54, 8.05, 5.874], [9.413, 3.357, 6.8], [6.231, 6.793, 11.358], [8.795, 9.391, 12.82], [0.295, 0.471, 7.859], [0.914, 2.026, 9.908], [10.304, 8.426, 5.915], [1.082, 9.719, 17.707], [1.853, 0.997, 5.82], [7.128, 5.047, 13.667], [5.016, 7.801, 11.672], [9.181, 0.443, 12.7], [6.978, 6.426, 12.796], [1.164, 0.65, 10.757], [9.912, 2.078, 5.933], [6.963, 6.157, 5.877], [6.951, 3.271, 10.392], [0.832, 4.57, 9.136], [3.625, 4.202, 5.978], [1.872, 6.428, 7.377], [0.876, 9.789, 9.882], [7.618, 8.436, 9.272], [4.008, 6.508, 13.775], [6.04, 4.356, 9.606], [0.093, 0.659, 11.973], [3.558, 1.579, 7.747], [3.666, 2.724, 5.288], [9.408, 1.082, 14.186], [5.491, 10.32, 8.83], [6.929, 9.87, 14.923], [4.324, 0.111, 5.673], [2.386, 6.914, 5.894], [5.187, 4.408, 6.346], [7.48, 7.823, 7.78], [7.777, 5.731, 16.532], [4.714, 9.126, 6.218], [2.556, 3.998, 7.202], [7.882, 3.912, 12.836], [8.12, 3.003, 11.492], [4.982, 3.122, 14.85], [2.585, 0.785, 11.399], [6.7, 4.818, 6.723], [1.29, 4.928, 7.613], [9.524, 3.551, 10.894], [8.92, 9.372, 9.338], [6.233, 5.512, 23.376], [0.983, 8.266, 21.616], [2.703, 3.169, 18.183], [0.975, 5.538, 21.425], [3.659, 3.737, 15.556], [4.533, 9.688, 17.764], [0.7, 4.37, 14.153], [4.487, 8.268, 21.604], [4.486, 0.293, 21.419], [6.234, 0.262, 23.372], [7.878, 9.942, 17.659], [2.731, 5.513, 23.37], [9.736, 9.386, 21.914], [7.981, 1.549, 23.009], [7.866, 2.229, 17.916], [7.982, 6.798, 23.006], [1.016, 0.518, 19.251], [1.045, 4.461, 17.827], [2.794, 7.854, 16.01], [4.483, 1.55, 23.003], [4.482, 3.016, 21.614], [4.437, 0.528, 19.298], [6.294, 4.427, 19.67], [9.733, 7.95, 23.441], [6.143, 2.555, 15.912], [7.933, 0.648, 19.33], [6.231, 7.953, 23.428], [4.542, 5.859, 19.357], [4.483, 6.803, 22.998], [9.522, 2.698, 16.083], [6.231, 2.703, 23.438], [6.133, 1.688, 19.53], [0.979, 3.014, 21.613], [9.73, 5.509, 23.376], [7.989, 8.263, 21.616], [9.85, 8.518, 17.869], [9.728, 4.132, 21.906], [9.73, 2.701, 23.434], [4.254, 4.532, 17.919], [9.591, 7.011, 19.405], [8.069, 5.776, 19.408], [2.73, 4.134, 21.906], [9.733, 9.667, 19.643], [2.736, 7.952, 23.427], [2.735, 8.333, 17.987], [9.736, 0.26, 23.385], [9.889, 3.142, 17.97], [2.669, 4.395, 19.833], [2.73, 2.702, 23.433], [2.736, 9.385, 21.902], [7.988, 0.287, 21.428], [4.484, 5.538, 21.421], [4.54, 7.191, 17.811], [0.981, 1.549, 23.005], [2.737, 0.261, 23.37], [2.739, 9.648, 19.734], [6.436, 7.005, 19.36], [9.864, 8.882, 15.811], [5.98, 3.147, 17.976], [6.233, 4.134, 21.908], [7.979, 3.009, 21.614], [0.98, 6.8, 23.005], [9.81, 1.66, 19.385], [9.71, 4.407, 19.791], [7.98, 5.537, 21.424], [0.943, 5.835, 19.299], [6.321, 5.188, 16.849], [2.66, 1.694, 19.601], [0.978, 0.291, 21.424], [1.136, 1.957, 17.49], [6.24, 9.385, 21.903], [6.2, 8.486, 17.947], [3.584, 0.392, 13.138], [4.945, 9.103, 13.872], [5.886, 8.999, 14.876], [7.907, 1.167, 15.852], [1.384, 8.824, 14.763], [2.734, 6.896, 19.488], [0.913, 7.23, 17.793], [2.697, 8.693, 12.911], [8.71, 4.888, 17.546], [0.753, 2.203, 14.97], [4.306, 6.022, 15.832], [6.26, 9.651, 19.716], [8.047, 7.262, 17.092], [4.354, 1.976, 17.809], [8.072, 5.67, 14.907], [5.929, 7.906, 15.698], [4.772, 2.066, 13.7], [0.407, 5.588, 14.084], [8.428, 8.127, 14.467], [1.962, 0.435, 14.58]]}, "notes_on_the_results": {"known_limit": "Where our DFT code holds a lanthanide's 4f shell in the core, it uses pslibrary's PAW files with an added f projector. That projector was set by agreement with VASP, so a repeat in VASP isn't wholly independent. "}, "run_times": ["melt and quench of 2 cells with the learned potential PET-MAD, 64 runs (164 atoms): 3,274 to 5,510 s each on 4 vCPUs (AMD EPYC).", "r²SCAN relaxation in our DFT code, 128 runs (164 atoms): 138 to 979 s each on 16 vCPUs (AMD EPYC, Intel Xeon).", "HSE06 single point in our DFT code, 4 runs (164 atoms): 504 to 807 s each on 16 vCPUs (AMD EPYC)."]}